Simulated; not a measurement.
{"formula": "Sc2WO6", "space_group": "P4_2/mnm", "property": "point defect", "of": {"defect": "Nb on W's site"}, "method": {"name": "r²SCAN supercell at one k-point, searched from several starting structures in PBEsol, relaxed in VASP, given its energies by single points in our DFT code, corrected for its size, and set against HSE06's band edges", "program": "VASP 6.6.1 for the supercells' structures, with our DFT code for their energies, our DFT code for the band edges and the permittivity, and pydefect 0.10.1 for the correction", "known_error": "Twenty-four acceptors' levels were 0.26 eV from measured ones on average, and mostly too deep; formation energies were 0.5 eV off for Schottky and Frenkel pairs, nearly all in halides, and a like calculation of neutral oxygen vacancies was 0.8 eV off. All those tests but the oxygen vacancies' had VASP's energies for the supercells, and not our DFT code's. The cells weren't relaxed again in our DFT code, which would usually change the energies only slightly."}, "notes": ["Charges from +1 to −1 were calculated, in a supercell of 72 atoms whose images lie 9.5 Å apart. There, at one mean-value k-point, away from Γ, VASP relaxed nine defect structures with PBEsol, and then, with r²SCAN, the best at each charge that the defect held. A relaxation stops, often at its first step in the second functional, once it is predicted to gain under 4 meV more in the first or 8 meV in the second, and that gain is counted. One that runs out of steps may have up to 50 meV left. The size correction (after Kumagai and Oba) uses a static permittivity of 34.", "Where Nb has a partly filled d or f shell, its levels are less sure, since r²SCAN misplaces such a shell.", "Only the nearest neighbours are listed, so longer bonds may be left out. In such a compound of W, HSE06's gap may be too wide as well as too narrow, and the levels' depths err with it. The edges' error also passes into the formation energies of charged states, and of those with a shallow or localised carrier.", "The remaining notes are on the crystal's structure and ground state.", "The gap in r²SCAN is typically 20 to 30% too narrow, by our tests.", "With spin–orbit coupling a gap in r²SCAN is usually too narrow, so it needn't be nearer the real one than the gap without."], "caution": "Some of these results are doubtful; see the notes after them.", "values": {"host_band_gap_eV": 3.93, "stable_charges": [-1], "further_charges_may_be_stable": true, "transition_levels": [], "formation_energy_with_fermi_level_at_valence_band_top_eV": {"-1": 2.5}, "formation_energy_with_fermi_level_in_mid_gap_eV": 0.53, "growth_for_these_energies": {"favours_the_defect": "most", "chemical_potentials_from_elements_at_0_K_eV": {"Nb": -7.7, "W": -6.07}, "in_equilibrium_with": ["O₂ gas at 1000 K and 1 bar", "solid Sc₆WO₁₂ from Alexandria", "solid ScNbO₄ from the Materials Project"]}}, "structure": {"cell": {"a": 4.755, "c": 9.333}, "sites": [["Sc", "4e", 0, 0, 0.3336], ["W", "2a", 0, 0, 0], ["O", "4f", 0.2875, 0.2875, 0], ["O", "8j", 0.3102, 0.3102, 0.347]], "relaxed_in": "r²SCAN", "starting_structure": "a calculated one from the Alexandria database"}, "ground_state": {"method": "r²SCAN", "program": "our DFT code", "energy_above_hull_meV_per_atom": 9, "magnetic_order": "none"}, "notes_on_the_results": {"notes": ["Aligned by the mean electrostatic potential, HSE06's valence-band top lies 0.66 eV below r²SCAN's, and its conduction-band bottom 0.45 eV above r²SCAN's, whose gap is 2.81 eV with the supercell's settings. These values leave out spin–orbit coupling, which narrows the ground state's gap by 0.10 eV. Unless it is said below, a deep level stays put while those edges move, so its depth changes by that edge's shift.", "The formation energies and levels are from single points in our DFT code with r²SCAN, at the same k-point, on the structures that VASP relaxed: the perfect cell's and the defect's at charges of +1 and −1, and also as the trapped hole distorts it. The elements' energies are our DFT code's too, as the chemical potentials are. The structures, the spins, the orbitals that decide which states count and the relaxation that follows a capture are VASP's. So are r²SCAN's own gap and band edges above, and the energy by which the perfect crystal traps a carrier, which therefore compares only roughly with the energies here.", "It isn't known whether the defect can turn positive.", "At a charge of −1, it has 6 O at 2.00 Å, where W had 6 O at 1.92 Å. At a charge of 0 the defect has the localised hole. 66% of its orbital is on one O, with 13% in all on two more O nearby. The first O's bond to Nb, of 2.00 Å, lengthens by 0.16 Å, and its 2 bonds to Sc, of 2.05 Å, lengthen by between 0.08 and 0.10 Å.", "At a charge of +1 it or the atoms near it can rearrange, but the best such structure that was found misses being stable by 0.77 eV where it comes nearest: it has 6 O at 1.87 to 2.12 Å, where W had 6 O at 1.92 Å, and lies 0.4 Å off the site, and two O have formed a bond of 1.54 Å.", "The following capture's numbers are only for information, and aren't settled, since the energy of one of its two charges isn't. At a charge of 0 the defect can capture an electron from the conduction-band bottom, which frees 3.52 eV. The atoms then move, by 2.3 amu^½ Å in mass-weighted distance, and give 1.03 eV to phonons, so the emission peaks at 2.49 eV. Of that relaxation, 0.35 eV is the correction for the cell's size, mostly for the ions' polarisation beyond it. The motion and its forces are only those within the cell. By the forces that set off that motion, the phonons' mean energy is 57 meV, and so the Huang–Rhys factor is 18. That makes the band 0.57 eV wide at half its height in the cold, and 0.64 eV at 300 K. The two states' parabolas cross 1.5 eV up, which is the classical barrier to capture without light. Any error in HSE06's gap passes into these energies.", "A hole traps itself beside it by 0.40 eV, and in the perfect crystal by 0.43 eV, both by VASP, so the defect hardly binds it, and the energy and levels at a charge of 0 aren't counted.", "These numbers aren't settled, and are only for information. With the Fermi level at the valence-band top, the formation energy came out at 2.86 eV at a charge of +1 and 2.09 eV at 0. A localised carrier's energy is from an orbital of the distorted cell without it, and moves with its band edge from r²SCAN to HSE06. Counted from the valence-band top, the runs put the level (0/−1) at 0.41 eV.", "O₂ is taken as no richer than at 1000 K and 1 bar, and all else is at 0 K. With the Fermi level less than 1.44 eV below the conduction-band bottom its energy is below zero, so it would form until it had pushed the Fermi level back.", "The remaining notes are on the crystal's structure and ground state.", "The crystal lies 9 meV per atom above another structure of this formula, one built by analogy with a form of Sc₂TeO₆, in space group P321."]}, "run_times": {"this_property": ["Our DFT code, r²SCAN single point, 5 runs: from 6 s (18 atoms, 75 k-points) to 51 s (72 atoms, 1 k-point) on 4 vCPUs, summing to 2.6 min.", "Our DFT code, HSE06 single point with band energies (18 atoms, 75 k-points, bands at 3 k-points): 92 s on 16 vCPUs (AMD EPYC).", "Our DFT code, r²SCAN single point with band energies (18 atoms, 108 k-points, bands at 4 k-points): 9 s on 4 vCPUs (AMD EPYC).", "Our DFT code, r²SCAN DFPT Γ-point phonons, permittivity and Born charges with their ground state (18 atoms, 64 k-points, further k-points of its own for the field's response): 36 s on 16 vCPUs (AMD EPYC).", "pydefect, finite-size charge corrections, 13 runs: 2 to 4 s each on 4 vCPUs (AMD EPYC), summing to 41 s.", "Our DFT code, r²SCAN single point with band energies (18 atoms, 108 k-points, bands at 14 k-points): 34 s on 4 vCPUs (Intel Xeon).", "Its runs, timed or not, include those on the perfect crystal, and any on an element, but not those behind its hull of competing phases."]}}